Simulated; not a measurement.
{"formula": "YVSb3", "space_group": "Pbcm", "property": "electric field gradients and quadrupole couplings", "method": {"name": "r²SCAN", "program": "dft", "known_error": "In our tests on 74 crystals, none a known magnet or with a U, 83 quadrupole couplings lay typically 10% from the measured ones, but small ones can be far off, and in four salts with nearly degenerate d orbitals Fe's Mössbauer splittings were mostly 1.6 to 3 times too large."}, "notes": ["The gradients are for atoms at rest. Vzz is the tensor's principal value of largest size. A coupling is the size of eQVzz/h, for the isotope's tabulated quadrupole moment Q (Stone, IAEA, INDC(NDS)-0833, 2021). A site's number counts its element's sites in the structure's order.", "Spin–orbit coupling is left out, which can move the gradients at and beside Sb. In our tests it moved some heavy elements' by next to nothing, and Bi's in Bi₂Se₃ by over half.", "The gradients are those of the magnetic state, whose order, uneven filling of the orbitals or slight distortion can give a site a gradient or an asymmetry that the structure's symmetry forbids. Where it makes a site's atoms differ, the largest is given. An NQR line leaves out the hyperfine field of that order, which would split it.", "The remaining notes are on the crystal's structure and ground state.", "r²SCAN can give a metal moments that are too large, or that the real one lacks, and can choose the wrong order."], "caution": "Some of these results are doubtful; see the notes after them.", "values": {"sites": {"Y": {"Vzz_1e21_V_per_m2": 2.91, "asymmetry": 0.68}, "V": {"Vzz_1e21_V_per_m2": -1.31, "asymmetry": 0.99, "isotope": "51V", "quadrupole_coupling_size_MHz": 1.65, "highest_NQR_line_MHz": 0.317}, "Sb1": {"Vzz_1e21_V_per_m2": -34.1, "asymmetry": 0.06, "Vzz_axis": "along a", "isotope": "121Sb", "quadrupole_coupling_size_MHz": 448, "highest_NQR_line_MHz": 134}, "Sb2": {"Vzz_1e21_V_per_m2": 27.9, "asymmetry": 0.14, "Vzz_axis": "at 88° to its shortest bond (to V)", "isotope": "121Sb", "quadrupole_coupling_size_MHz": 366, "highest_NQR_line_MHz": 109}, "Sb3": {"Vzz_1e21_V_per_m2": 18.7, "asymmetry": 0.8, "Vzz_axis": "at 62° to its shortest bond (to V)", "isotope": "121Sb", "quadrupole_coupling_size_MHz": 246, "highest_NQR_line_MHz": 67.3}}}, "structure": {"cell": {"a": 12.857, "b": 6.279, "c": 6.024}, "sites": [["Y", "4d", 0.188, 0.0077, 0.25], ["V", "4c", 0.6027, 0.25, 0], ["Sb", "4c", 0.9967, 0.25, 0], ["Sb", "4d", 0.2734, 0.4835, 0.25], ["Sb", "4d", 0.4351, 0.1082, 0.25]], "relaxed_in": "r²SCAN", "starting_structure": "a calculated one from the Alexandria database"}, "ground_state": {"method": "r²SCAN", "program": "dft", "energy_above_hull_meV_per_atom": 36, "magnetic_order": "antiferromagnetic"}, "notes_on_the_results": {"notes": ["By Löwdin's projections, Sb1's p orbital along the axis of Vzz holds 1.39 electrons, and the two across it 1.03 each on average; Sb2's p orbital along the axis of Vzz holds 1.09 electrons, and the two across it 1.33 each on average; Sb3's p orbital along the axis of Vzz holds 1.05 electrons, and the two across it 1.24 each on average. These counts move charge from anions to cations, so they compare only between sites with like neighbours, and to about 0.03 electron. In our tests such counts followed large changes of a gradient, but not always those of about 10%.", "At Y and V, a coarser mesh of k-points may change the gradient by up to a quarter, or by 0.04 × 10²¹ V/m² where it is small.", "Where the asymmetry is near 1, Vzz's sign and axis say little."]}, "run_times": {"this_property": ["r²SCAN single point with electric field gradients, 2 runs (20 atoms, spin-polarised): 89 s (180 k-points) and 5.0 min (432 k-points) on 16 vCPUs.", "r²SCAN single point (20 atoms, 180 k-points, spin-polarised): 4.9 min on 16 vCPUs (Intel Xeon).", "Together these used 3.0 vCPU-hours."]}}